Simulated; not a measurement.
{"formula": "Sr3CaRhO6", "space_group": "R-3c", "property": "relaxed structure and formation energy", "method": {"name": "r²SCAN", "program": "dft", "known_error": "On oxides and halides in our tests, it missed measured formation enthalpies by 0.07 eV per atom and volumes by 1% on average. Its competing phases and elements may have used any of our builds. Put on one zero, their energies agreed within 0.13 meV per atom in nine of ten, but about one magnetic run in fifty ended in another state."}, "notes": ["A learned potential took the relaxation's first steps, and DFT finished it. No distortion of lower symmetry was looked for, except any that an order of spins or orbitals brings, so the crystal may be unstable against one.", "The hull is built from a list of measured and predicted phases of these elements, in the same method. Most of those were relaxed by a learned potential and then loosely by DFT, which in a few left the potential's cell as it was.", "In our tests the cohesive energies of 22 transition metals missed by 0.4 eV per atom on average, and a compound carries its elements' errors in proportion.", "The formation energy is relative to fcc Sr (ferromagnetic in r²SCAN, unlike the real metal; the moments lower that metal by about 8 meV per Sr atom), fcc Ca, fcc Rh and O₂ molecules.", "Our list of phases has no other structure of this formula, so none was compared.", "The calculation leaves out spin–orbit coupling, which is strong on Rh, and can change or remove the moments, and with them the order and any gap.", "r²SCAN can choose the wrong magnetic order, or give one to a crystal that really has none."], "caution": "Some of these results are doubtful; see the notes after them.", "values": {"formation_energy_eV_per_atom": -2.586, "energy_above_hull_meV_per_atom": 0, "cohesive_energy_eV_per_atom": 5.31, "band_gap_eV": 0.12, "gap_is_direct": false, "least_direct_gap_eV": 0.15, "density_g_per_cm3": 5.35, "volume_Å3_per_atom": 14.16, "magnetic_order": "ferromagnetic", "kind_of_order_is_decided_in_this_method": true, "net_moment_μB_per_formula_unit": 1.0, "dimensions_of_bonding": 3, "is_polar": false, "nearest_neighbours_Å": {"Rh–O": 2.03, "Ca–O": 2.33, "Sr–O": 2.55}, "neighbours": {"Sr": "8 O at 2.55 to 2.75 Å", "Ca": "6 O at 2.33 Å [distorted CaO₆ trigonal prism]", "Rh": "6 O at 2.03 Å [RhO₆ octahedron]", "O": "1 Rh at 2.03 Å, 1 Ca at 2.33 Å and 4 Sr at 2.55 to 2.75 Å"}, "shortest_distances_of_other_pairs_Å": {"Ca–Rh": 2.86, "Sr–Rh": 3.24, "Sr–Ca": 3.55, "Sr–Sr": 3.63}, "lowest_mixture_of_other_formulas": [{"formula": "Sr7CaRh2O12", "space_group": "R32", "share_of_atoms": 0.667, "formation_energy_eV_per_atom": -2.547, "structure_is_by_analogy": true}, {"formula": "Sr2RhO4", "space_group": "I4_1/acd", "share_of_atoms": 0.212, "formation_energy_eV_per_atom": -2.217, "structure_is_from": "the Materials Project"}, {"formula": "CaO", "space_group": "Fm-3m", "share_of_atoms": 0.121, "formation_energy_eV_per_atom": -3.219, "structure_is_from": "the Materials Project"}], "energy_above_that_mixture_meV_per_atom": -28}, "structure": {"cell": {"a": 9.716, "c": 11.435}, "sites": [["Sr", "18e", 0.3653, 0, 0.25], ["Ca", "6a", 0, 0, 0.25], ["Rh", "6b", 0, 0, 0], ["O", "36f", 0.0238, 0.1794, 0.395]], "relaxed_in": "r²SCAN", "before_relaxation": {"source": "a calculated one from the Materials Cloud three-dimensional crystals database, as copied in the data set Massive Atomic Diversity", "space_group": "R-3c", "cell": {"a": 9.627, "c": 11.368}, "sites": [["Sr", "18e", 0.3651, 0, 0.25], ["Ca", "6a", 0, 0, 0.25], ["Rh", "6b", 0, 0, 0], ["O", "36f", 0.0234, 0.1799, 0.3948]]}}, "notes_on_the_results": {"notes": ["Through its 8 O, Sr shares faces with 4 Sr and 2 Rh, edges with 4 Sr and 3 Ca, and corners with 4 Sr, 2 Ca and 2 Rh. Through its 6 O, Ca shares faces with 2 Rh, edges with 9 Sr, and corners with 6 Sr. Through its 6 O, Rh shares faces with 6 Sr and 2 Ca, and corners with 6 Sr.", "The relaxed crystal is itself among the listed phases, one built by analogy with a form of Sr₃CaIrO₆.", "A distortion to a lower symmetry strains the crystal by up to 0.8% and shifts atoms by up to 0.04 Å, which is averaged out in the structure that is given. Before that averaging, Rh has 6 O (2 at 2.01, 2 at 2.02 and 2 at 2.07 Å).", "The band gap is indirect, from a point near k = (0.17, 0.17, 0) to a point near k = (0.28, 0, 0.44). Both edges of the gap belong to the minority spin. The least direct gap within one spin lies at a point near k = (0.14, 0.14, 0). Here k is in the reciprocal axes of the conventional cell.", "Without a U, the gap in r²SCAN of a compound with moments on an open d shell can be several times too narrow."]}, "run_times": {"relaxation_and_ground_state": ["The learned potential PET-MAD, first guess at the structure, which DFT may not use (22 atoms): 17 s on 4 vCPUs (AMD EPYC).", "r²SCAN single point, 3 runs (22 atoms): from 12 s (108 k-points, light settings) to 14 s (54 k-points, spin-polarised, light settings) on 4 vCPUs (AMD EPYC), summing to 40 s.", "r²SCAN single point, 22 runs (spin-polarised): from 6 s (22 atoms, 108 k-points, light settings) to 85 s (44 atoms, 64 k-points) on 16 vCPUs, summing to 9.7 min.", "r²SCAN relaxation, 5 runs (spin-polarised): from 12 s (22 atoms, 128 k-points, 4 steps) to 4.8 min (44 atoms, 72 k-points, 9 steps) on 16 vCPUs (AMD EPYC), summing to 8.0 min.", "r²SCAN single point with band energies, 2 runs (22 atoms, 128 k-points, spin-polarised): 23 s (bands at 32 k-points) and 46 s (bands at 130 k-points) on 16 vCPUs (AMD EPYC).", "Together these used 5.1 vCPU-hours."]}}